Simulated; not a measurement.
{"formula": "ScNbO4", "space_group": "Pnc2", "property": "point defect", "of": {"defect": "interstitial O"}, "method": {"name": "HSE06 supercell at one k-point, with the atoms held where r²SCAN left them after a search in PBEsol, and corrected for its size", "program": "VASP 6.6.1, with our DFT code for the band gap and the permittivities, and pydefect 0.10.1 for the correction"}, "notes": ["Charges from +4 to −2 were calculated, in a supercell of 96 atoms whose images lie 11.2 Å apart. There, at one mean-value k-point, away from Γ, VASP relaxed 23 defect structures with PBEsol, and then, with r²SCAN, the best at each charge that the defect held. A relaxation stops, often at its first step in the second functional, once it is predicted to gain under 4 meV more in the first or 8 meV in the second, and that gain is counted. One that runs out of steps may have up to 50 meV left. The size correction (after Kumagai and Oba) uses a static permittivity of 18 to 29 by axis.", "Each charge's spin was chosen at a k-point that splits degenerate levels, and in PBEsol unless another came close there, so a higher one may be the true one. Only its likeliest places were calculated, so a lower one may have been missed. Only the nearest neighbours are listed, so longer bonds may be left out.", "The remaining notes are on the crystal's structure and ground state.", "In a wide-gap oxide of Ti, V, Nb, Ta, Mo or W, the gap in r²SCAN is typically 0 to 15% below the measured edge of absorption, by our tests."], "caution": "Some of these results are doubtful; see the notes after them.", "values": {"host_band_gap_eV": 4.92, "stable_charges": [3, 2, 0, -2], "transition_levels": [{"charges": "+3/+2", "above_valence_band_eV": 0.27, "below_conduction_band_eV": 4.65}, {"charges": "+2/0", "above_valence_band_eV": 1.26, "below_conduction_band_eV": 3.65}, {"charges": "0/-2", "above_valence_band_eV": 2.61, "below_conduction_band_eV": 2.31}]}, "structure": {"cell": {"a": 5.104, "b": 4.813, "c": 5.705}, "sites": [["Sc", "2a", 0, 0, 0], ["Nb", "2b", 0.5, 0, 0.3667], ["O", "4c", 0.189, 0.2115, 0.2853], ["O", "4c", 0.337, 0.7397, 0.5658]], "relaxed_in": "r²SCAN", "starting_structure": "a calculated one from the Alexandria database"}, "ground_state": {"method": "r²SCAN", "program": "our DFT code", "energy_above_hull_meV_per_atom": 14, "magnetic_order": "none"}, "notes_on_the_results": {"notes": ["VASP then ran HSE06 on seven of the defect's structures and on the perfect cell, with the atoms held. Those are the states that were stable in r²SCAN or might become so, and the hybrid hasn't tested any other charge. The valence-band top is the perfect cell's highest level, moved by r²SCAN's step from its k-point to the true top, and the gap of 4.9 eV is HSE06's by our DFT code.", "As the Fermi level rises through the gap, the defect's charge goes from +3 to +2, then 0, then −2. (+3/+2) lies 0.27 eV above the valence-band top and 4.65 eV below the conduction-band bottom. (+2/0) lies 1.26 eV above the valence-band top and 3.65 eV below the conduction-band bottom. It takes more than one electron at once (negative U), and there the charge +1 lies 0.34 eV higher. (0/−2) lies 2.61 eV above the valence-band top and 2.31 eV below the conduction-band bottom. It takes more than one electron at once (negative U), and there the charge −1 lies 0.57 eV higher.", "Counting from the valence-band top, the study from r²SCAN's energies, in the same gap, has (+3/+2) at 0.61 eV; (+2/0) at 1.17 eV; (0/−2) at 2.40 eV.", "At a charge of −2, it has 3 Nb at 2.14 to 2.24 Å, 5 O at 2.25 to 2.59 Å and 1 Sc at 2.33 Å, and 2 O atoms have moved 0.7 to 0.8 Å away from it. At a charge of 0, it has 1 O at 1.49 Å. At a charge of +2, it has 2 O at 1.47 Å. At a charge of +3, with one unpaired electron and 37% of the atoms' spin on one O, it has 2 O at 1.43 Å.", "At a charge of +3, HSE06 leaves a force of 1.5 eV/Å, net of any in the perfect cell, on an atom, so that state might gain up to some tenths of an eV by relaxing.", "That near the valence-band top, and at so high a charge, (+3/+2) may not lie in the gap at all, given the error of the correction for the cell's size.", "In the study in r²SCAN, the last hole at a charge of +3 is bound hardly more deeply, if at all, than one that traps itself in the perfect crystal, which gains 0.66 eV with its self-interaction avoided. So it may belong or pass to the host, and that charge may not be stable. In such a compound of Nb, HSE06's gap may be too wide as well as too narrow, and the levels' depths err with it.", "The remaining notes are on the crystal's structure and ground state.", "The crystal lies 14 meV per atom above another structure of this formula, one from the Materials Project in space group P2/c."], "on_the_method": {"known_error": "This sort of defect wasn't checked systematically, but donors' levels deeper than 0.1 eV were 0.3 eV from measured ones on average, and anion vacancies' 0.5 eV."}}, "run_times": {"this_property": ["Our DFT code, r²SCAN single point (12 atoms, 72 k-points): 8 s on 4 vCPUs (AMD EPYC).", "Our DFT code, HSE06 single point with band energies (12 atoms, 36 k-points, bands at 2 k-points): 35 s on 16 vCPUs (AMD EPYC).", "Our DFT code, r²SCAN single point with band energies (12 atoms, 128 k-points, bands at 4 k-points): 10 s on 4 vCPUs (AMD EPYC).", "Our DFT code, r²SCAN DFPT Γ-point phonons, permittivity and Born charges with their ground state (12 atoms, 72 k-points, further k-points of its own for the field's response): 21 s on 16 vCPUs (AMD EPYC).", "pydefect, finite-size charge corrections, 39 runs: 2 to 6 s each on 4 vCPUs, summing to 1.8 min.", "Its runs, timed or not, include those on the perfect crystal, and the semilocal search for the defect's structures."]}}